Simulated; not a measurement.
{"formula": "Sr2GdNbO6", "space_group": "P2_1/c", "property": "lattice thermal conductivity", "of": {"temperature_K": 600}, "method": {"name": "the phonons' Boltzmann equation with three-phonon, four-phonon and isotope scattering but none by spins, and wave-like tunnelling between branches, on forces from r²SCAN", "program": "The DFT code, phono3py 4.13 and FourPhonon 1.3, with our own scripts for the force constants", "known_error": "In our tests near 300 K, some in PBEsol, crystals that were too anharmonic for this method or had imaginary modes came out at 0.3 to 4 times the measured value."}, "notes": ["The crystal is taken as perfectly ordered, and any mixing of its elements on one kind of site, as in a solid solution, would usually lower the conductivity, and greatly if their masses differ widely.", "The forces are those of the ferromagnetic state that was calculated, at 0 K. Heat that the spins carry is left out, and so is their scattering of phonons. That scattering would lower the lattice's part, above all where the spins are disordered. In our test at 300 K, MnF₂, MnO and MnTe, and NiO and Fe₂O₃ with a U, came out at 0.7 to 1.4 times their measured conductivities, but Cr₂O₃ at 3.4 times.", "Wavevectors q are in the reciprocal axes of the conventional cell.", "The remaining notes are on the crystal's structure and ground state.", "In a wide-gap oxide of Ti, V, Nb, Ta, Mo or W, the gap in r²SCAN is typically 0 to 15% below the measured edge of absorption, by our tests.", "r²SCAN can choose the wrong magnetic order, or give one to a crystal that really has none."], "caution": "Some of these results are doubtful; see the notes after them.", "structure": {"cell": {"a": 5.83, "b": 5.935, "c": 10.116, "beta": 124.95}, "sites": [["Sr", "4e", 0.2592, 0.0407, 0.7494], ["Gd", "2a", 0, 0, 0], ["Nb", "2d", 0.5, 0, 0.5], ["O", "4e", 0.1809, 0.0283, 0.2678], ["O", "4e", 0.2696, 0.6927, 0.0438], ["O", "4e", 0.3593, 0.2255, 0.0488]], "relaxed_in": "r²SCAN", "starting_structure": "a calculated one from the Open Quantum Materials Database"}, "values": {"conductivity_W_per_m_K": null}, "ground_state": {"method": "r²SCAN", "program": "dft", "energy_above_hull_meV_per_atom": 0, "magnetic_order": "ferromagnetic", "kind_of_order_is_decided_in_this_method": false}, "notes_on_the_results": {"notes": ["The conductivity isn't settled, since at 600 K the calculated widths of its phonons are on average 8.8% of their frequencies, and we trust this perturbation theory only up to 8%. The fitted force constants give no imaginary phonon.", "The solution itself came to 1.51 W/(m K), as a mean over directions. That and the figures below may be far off, and count as no values. In our tests, crystals that were too anharmonic mostly came out at 0.4 to 0.9 times their measured conductivities, but CuI at 4 times. The force constants were fitted to the forces in 70 randomly displaced supercells, with Born charges found by perturbation theory with PBEsol, on the crystal as relaxed in that.", "By direction, the solution came to 1.51 W/(m K) along a, 1.49 along b and 1.46 along c, and its principal values are 1.44, 1.49 and 1.61. The lowest lies 16° from c.", "The heat capacity is 2.74 MJ/(m³ K). In displacements as large as classical thermal motion's, the cubic forces are 22% of the harmonic ones. The strongest bonds set that figure, which says little of a loosely held atom. Over all the modes, most of which carry little heat, the phonons' widths are on average 8.8% of their frequencies. Four-phonon collisions make 21% of the scattering of those that carry the heat.", "Half of the heat is carried by phonons below 57 cm⁻¹, and nine tenths below 208, in a spectrum that reaches 768 and whose widest gap runs from 710 to 749. Half is carried by free paths of over 8.5 nm, in modes that hold 0.45% of the heat capacity. Half is carried by phonons that are faster than 2.7 km/s, and half by those that live longer than 2.7 ps. These medians follow whichever modes still carry the heat, so more scattering can raise them.", "By frequency, in steps of 50 cm⁻¹ from zero, the shares of the heat are 41, 29, 15, 4, 2, 1, 2 and 2%, with 3% above 400. By branch, counted from the lowest at each wavevector, the first 6 carry 21, 19, 25, 1, 2 and 1%, and the other 54 together 31%.", "These are the 8 modes with the largest shares of the heat on this mesh of 315 wavevectors, each with its number of equivalent wavevectors, its frequency, speed and lifetime, and their joint share: branch 3 at q = (1/9, 0, 0), ×2, 46 cm⁻¹, 5.7 km/s, 7.0 ps, 4.1%; branch 3 at q = (0, 0, 1/5), ×2, 51 cm⁻¹, 6.0 km/s, 5.6 ps, 3.8%; branch 3 at q = (1/9, 0, −1/5), ×2, 44 cm⁻¹, 5.9 km/s, 5.6 ps, 3.4%; branch 3 at q = (0, 1/7, 1/5), ×4, 69 cm⁻¹, 5.7 km/s, 3.1 ps, 3.3%; branch 3 at q = (0, 1/7, 0), ×2, 48 cm⁻¹, 5.6 km/s, 4.7 ps, 3.2%; branch 1 at q = (0, 1/7, 0), ×2, 27 cm⁻¹, 3.2 km/s, 13 ps, 2.9%; branch 3 at q = (1/9, 1/7, −1/5), ×4, 66 cm⁻¹, 5.5 km/s, 2.8 ps, 2.8%; branch 2 at q = (0, 1/7, 0), ×2, 30 cm⁻¹, 3.5 km/s, 8.2 ps, 2.1%. The modes nearest Γ also stand for the longer waves that the mesh misses, so their shares, and those of the lowest frequencies, depend on the mesh. The four-phonon rates are sampled at random, so the lifetime and share of a mode that is scattered mostly that way can be far off.", "It would be 17% higher without four-phonon scattering, the same with one isotope of each element, and the same by relaxation times, which treat every collision as resisting the flow. Tunnelling between modes gives 42% of it, or 0.64 W/(m K), which is left out of the shares of the heat above. Our own correction for the longest sound waves, which phono3py's mesh samples poorly, gives 11% of the conductivity. In grains of 100 nm, whose walls scatter every phonon, it is 1.40 W/(m K), or 93% as much. That includes 0.64 W/(m K) of tunnelling, which was calculated again with the walls' scattering added to the modes' widths. Of the heat in those grains, tunnelling aside, half is carried below 66 cm⁻¹ and nine tenths below 244, and the lowest three branches carry 60%. With tunnelling, the conductivity within such a grain is 1.40 W/(m K) along a, 1.38 along b and 1.34 along c. Tunnelling isn't calculated again for the mean values without four-phonon scattering and with one isotope of each element, but is held at 0.64 W/(m K).", "By the fitted force constants, the lowest optical mode at Γ is 83 cm⁻¹, with 44% of its kinetic energy on Gd, 35% on Sr and 14% on O; and the lowest mode of the waves that double the cell, at q = (0, 0, 1/2), is 58 cm⁻¹, moving the atoms mostly along a, with 37% of its kinetic energy on Gd, 34% on Sr, 16% on O and 13% on Nb. A mode can be low because its atoms are heavy, so these shares needn't show which atom is held most loosely.", "At 600 K its phonons are strongly damped. Heat then also shifts their frequencies, which is left out, and can change the value by a third or more.", "A separate calculation of its harmonic spectrum, by frozen waves, found no imaginary mode at its own wavevectors.", "The remaining notes are on the crystal's structure and ground state.", "Learned potentials relaxed some other structures of this formula and put them higher, and DFT didn't calculate them, so one may still be lower.", "The magnetic order is undecided, since the lowest states are too close to rank with confidence.", "The gap depends on the order: in r²SCAN and on the same k-points, another state, with opposed spins and no net moment, has a gap that is 0.17 eV wider."]}, "run_times": {"this_property": ["Drawing of randomly displaced supercells: 2 s on 4 vCPUs (Intel Xeon).", "r²SCAN single point, 74 runs (spin-polarised): from 12 s (80 atoms, 2 k-points) to 63 s (100 atoms, 2×2×2 k-mesh) on 16 vCPUs (AMD EPYC), summing to 35 min.", "PBEsol single point (20 atoms, 36 k-points, spin-polarised): 18 s on 4 vCPUs (AMD EPYC).", "PBEsol single point (20 atoms, 150 k-points, spin-polarised): 17 s on 16 vCPUs (AMD EPYC).", "PBEsol relaxation (20 atoms, 36 k-points, spin-polarised, 6 steps): 16 s on 16 vCPUs (AMD EPYC).", "PBEsol single point with band energies, 2 runs (20 atoms, 150 k-points, spin-polarised): 18 s (bands at 22 k-points) and 29 s (bands at 97 k-points) on 16 vCPUs (AMD EPYC).", "PBEsol DFPT permittivity and Born charges with their ground state (20 atoms, 60 k-points, further k-points of its own for the field's response, spin-polarised): 66 s on 16 vCPUs (AMD EPYC).", "phono3py and FourPhonon, phonon Boltzmann transport with three-phonon scattering and randomly sampled four-phonon processes, after a fit of force constants to given forces (20 atoms, 315 three-phonon q-points): 4.5 min on 16 vCPUs (Intel Xeon).", "Together these used 11 vCPU-hours."]}}